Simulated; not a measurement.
{"formula": "KTlAs2O7", "space_group": "P1", "property": "relaxed structure and formation energy", "method": {"name": "r²SCAN", "program": "our DFT code", "known_error": "On oxides and halides in our tests, it missed measured formation enthalpies by 0.07 eV per atom and volumes by 1% on average. Its competing phases and elements may have used any of our builds. Put on one zero, their energies agreed within 0.13 meV per atom in nine of ten, but about one magnetic run in fifty ended in another state."}, "notes": ["The values with spin–orbit coupling rest on a further run, with no atom moved. All the others leave it out. In our tests on six compounds, our DFT code and VASP differed by 0.01 eV per atom on average in the coupling's effect on the formation energy.", "The hull is built from a list of measured and predicted phases of these elements, in the same method. Most of those were relaxed by a learned potential and then loosely by DFT, which in a few left the potential's cell as it was.", "Without spin–orbit coupling, which lowers free atoms of Tl, Pb, Bi and Po, the cohesive energy is too high.", "A label such as K1 counts that element's sites, in the structure's order.", "The formation energy is relative to bcc K, hcp Tl, black As (not its usual form) and O₂ molecules.", "The gap in r²SCAN is typically 20 to 30% too narrow, by our tests."], "caution": "Some of these results are doubtful; see the notes after them.", "values": {"formation_energy_eV_per_atom": -1.386, "energy_above_hull_meV_per_atom": 0, "cohesive_energy_eV_per_atom": 3.98, "band_gap_eV": 2.64, "gap_is_direct": false, "least_direct_gap_eV": 2.76, "density_g_per_cm3": 4.85, "volume_Å3_per_atom": 15.72, "magnetic_order": "none", "formation_energy_with_spin_orbit_eV_per_atom": -1.375, "band_gap_with_spin_orbit_eV": 2.64, "least_direct_gap_with_spin_orbit_eV": 2.76, "dimensions_of_bonding": 3, "is_polar": true, "nearest_neighbours_Å": {"As–O": 1.66, "Tl–O": 2.2, "K–O": 2.74}, "neighbours": {"K1": "8 O at 2.74 to 3.28 Å [1 more O at 3.60 Å]", "K2": "10 O at 2.74 to 3.49 Å [1 more O at 4.04 Å]", "Tl1 and Tl2": "6 O at 2.20 to 2.27 Å [TlO₆ octahedron, angles 81 to 99°]", "As1, As2, As3 and As4": "4 O at 1.66 to 1.78 Å [AsO₄ tetrahedron, angles 103 to 118°]", "O1, O7, O10 and O14": "1 As at 1.67 to 1.68 Å, 1 Tl at 2.22 to 2.26 Å (As–O–Tl 122 to 131°) and 2 K (1 at 2.74 to 2.99 and 1 at 3.26 to 3.49 Å)", "O2, O5, O6, O8 and O11": "1 As at 1.66 to 1.68 Å, 1 Tl at 2.23 to 2.27 Å (As–O–Tl 124 to 134°) and 1 K at 2.74 to 3.04 Å", "O3": "1 As at 1.69 Å, 1 Tl at 2.25 Å (As–O–Tl 122°) and 2 K at 2.95 and 2.98 Å", "O4": "2 As at 1.77 Å (123° apart)", "O9": "1 As at 1.67 Å, 1 Tl at 2.20 Å (As–O–Tl 131°) and 1 K at 3.09 Å", "O12": "2 As at 1.77 and 1.78 Å (123° apart) and 1 K at 3.03 Å", "O13": "1 As at 1.66 Å, 1 Tl at 2.27 Å (As–O–Tl 125°) and 1 K at 3.47 Å"}, "shortest_distances_of_other_pairs_Å": {"K–As": 3.48, "K–Tl": 3.88, "K–K": 3.91}, "lowest_mixture_of_other_formulas": [{"formula": "K3Tl2(AsO4)3", "space_group": "C2/c", "share_of_atoms": 0.545, "formation_energy_eV_per_atom": -1.504, "structure_is_by_analogy": true}, {"formula": "TlAs2O6", "space_group": "P-31m", "share_of_atoms": 0.327, "formation_energy_eV_per_atom": -1.237, "structure_is_from": "OQMD"}, {"formula": "KAs3O8", "space_group": "C2/c", "share_of_atoms": 0.109, "formation_energy_eV_per_atom": -1.422, "structure_is_by_analogy": true}, {"formula": "O2", "space_group": "C2/m", "share_of_atoms": 0.018, "formation_energy_eV_per_atom": -0.028, "structure_is_from": "the Materials Project"}], "energy_above_that_mixture_meV_per_atom": -5}, "structure": {"cell": {"a": 6.68, "b": 6.755, "c": 8.324, "alpha": 96.32, "beta": 100.41, "gamma": 107.97}, "sites": [["K", "1a", 0, 0, 0], ["K", "1a", 0.1163, 0.9003, 0.5597], ["Tl", "1a", 0.4224, 0.5977, 0.8223], ["Tl", "1a", 0.7049, 0.2196, 0.3777], ["As", "1a", 0.258, 0.3748, 0.403], ["As", "1a", 0.5205, 0.151, 0.931], ["As", "1a", 0.6189, 0.6749, 0.2687], ["As", "1a", 0.8781, 0.4624, 0.7968], ["O", "1a", 0.1266, 0.6287, 0.8924], ["O", "1a", 0.2592, 0.5615, 0.5525], ["O", "1a", 0.3355, 0.2529, 0.8418], ["O", "1a", 0.3519, 0.5009, 0.2429], ["O", "1a", 0.4096, 0.2292, 0.4666], ["O", "1a", 0.4854, 0.1114, 0.1193], ["O", "1a", 0.5086, 0.9402, 0.8], ["O", "1a", 0.6441, 0.719, 0.0789], ["O", "1a", 0.6546, 0.8886, 0.4069], ["O", "1a", 0.7314, 0.6169, 0.7455], ["O", "1a", 0.7921, 0.5583, 0.3519], ["O", "1a", 0.7851, 0.3315, 0.9571], ["O", "1a", 0.8754, 0.2739, 0.6489], ["O", "1a", 1.0113, 0.2078, 0.305]], "relaxed_in": "r²SCAN", "before_relaxation": {"source": "a guess, made by putting other elements into another crystal's structure, and relaxing or resizing it with learned potentials", "space_group": "P1", "cell": {"a": 6.697, "b": 6.758, "c": 8.448, "alpha": 96.55, "beta": 100.55, "gamma": 107.55}, "sites": [["K", "1a", 0, 0, 0], ["K", "1a", 0.0521, 0.9587, 0.5268], ["Tl", "1a", 0.3892, 0.6481, 0.7705], ["Tl", "1a", 0.6588, 0.2768, 0.3188], ["As", "1a", 0.2108, 0.4303, 0.3481], ["As", "1a", 0.4845, 0.1993, 0.8713], ["As", "1a", 0.5731, 0.7313, 0.2195], ["As", "1a", 0.8429, 0.5055, 0.7429], ["O", "1a", 0.0918, 0.6604, 0.845], ["O", "1a", 0.2195, 0.6122, 0.5013], ["O", "1a", 0.3044, 0.3048, 0.7792], ["O", "1a", 0.3078, 0.5615, 0.1933], ["O", "1a", 0.3523, 0.2686, 0.3952], ["O", "1a", 0.4475, 0.1642, 0.0573], ["O", "1a", 0.4567, 0.9819, 0.7411], ["O", "1a", 0.6019, 0.7668, 0.0312], ["O", "1a", 0.6124, 0.9492, 0.3521], ["O", "1a", 0.703, 0.6697, 0.7025], ["O", "1a", 0.746, 0.6175, 0.3077], ["O", "1a", 0.7484, 0.3715, 0.8981], ["O", "1a", 0.8352, 0.324, 0.5885], ["O", "1a", 0.9623, 0.2759, 0.2442]]}}, "notes_on_the_results": {"notes": ["DFT reaches this structure both by itself and after a learned potential has taken the relaxation's first steps. No distortion of lower symmetry was looked for, except any that an order of spins or orbitals brings, so the crystal may be unstable against one.", "The crystal's relaxation moved far from the starting structure.", "Through its 6 O, each Tl shares corners with 6 As. Through its 4 O, each As shares corners with 3 Tl and 1 As (As–O–As 123°). That count leaves out K.", "No moments survive from a start with parallel spins.", "The band gap is indirect, from a point near k = (−0.2, 0.51, 0.29) to Γ. The least direct gap lies at Γ. Here k is in the reciprocal axes of the conventional cell."]}, "run_times": {"relaxation_and_ground_state": ["The learned potential PET-MAD, first guess at the structure, which DFT may not use (22 atoms): 13 s on 4 vCPUs (AMD EPYC).", "Our DFT code, r²SCAN single point, 3 runs (22 atoms): from 19 s (30 k-points, spin-polarised) to 33 s (120 k-points) on 16 vCPUs (Intel Xeon), summing to 74 s.", "Our DFT code, r²SCAN single point (22 atoms, 18 k-points): 17 s on 4 vCPUs (Intel Xeon).", "Our DFT code, r²SCAN relaxation, 2 runs (22 atoms): 21 s (18 k-points, 8 steps) and 30 s (30 k-points, 5 steps) on 16 vCPUs (Intel Xeon).", "Our DFT code, r²SCAN single point with band energies, 3 runs (22 atoms, 30 k-points): from 13 s (bands at 15 k-points) to 31 s (bands at 117 k-points) on 16 vCPUs (Intel Xeon), summing to 64 s.", "Our DFT code, r²SCAN+SOC single point with band energies (22 atoms, 18 k-points, bands at 12 k-points): 17 s on 16 vCPUs (AMD EPYC).", "Together these used 57 vCPU-minutes."]}}